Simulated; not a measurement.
{"film": "amorphous InGaZnO₄", "defect": "one H in an oxygen vacancy", "method": "Plane-wave PAW DFT in VASP 6.6.1, with the potentials In_d, Ga_d_GW, Zn, O and H, at 450 eV, in a periodic amorphous cell of about 72 metal atoms, made self-consistent at the one k-point (¼, ¼, ¼). Each run begins with a rough one in PBEsol, which in a charged cell gives a BRMIX warning, as it starts from neutral atoms. Every run is a single point at a structure that r²SCAN relaxed in our DFT code, in a cell that a learned potential had quenched. A defect's structure is a minimum from a search about one site. It needn't be the lowest there, nor its charge the stable one. The cell has one defect for about 100 O, and a uniform background cancels any charge. Its O are matched to the perfect film's by the least movement, which also names any vacant site, and a distance from the defect is from the nearest of that site and its H. r²SCAN and LAK are meta-GGAs, and HSE06 is a screened hybrid. A quadrupole coupling, as NMR sees it, is C_Q = eQV_zz/h, where V_zz is the largest principal value in size of the electric field gradient at the nucleus, with the atoms at rest and no spin. η is that tensor's asymmetry, from 0 to 1, and near 1 the sign of C_Q means little. Q is 2.85783 for ²H, −25.58 for ¹⁷O, 772 for ¹¹⁵In, 107 for ⁷¹Ga and 122 for ⁶⁷Zn, in mb (Pyykkö, Mol. Phys. 116, 1328, 2018), the last good to 8%. The cores are frozen, so their polarisation is left out. The atoms described are any H, any hydroxyl's O, the nearest metal to any H on metal and, where electrons are trapped, the nearby metal or pair of metals whose spheres gain most s electrons in r²SCAN. Beside an H, those must also match the metals that hold the electrons in our DFT code. If that leaves no O or no metal, the most changed one is added, which is that within 4 Å whose 1s level the defect moves most, up or down. In, Ga and Zn count as bonded to O within 2.65, 2.35 and 2.5 Å, and to H within 2.45, 2.2 and 2.25, and H to O within 1.3.", "film's_making": "The film is modelled by 8 cubic, periodic and stoichiometric cells of 168 atoms, with no surface and no hydrogen of their own. A learned potential cooled each from a melt, at 10 K/ps from 1,900 to 700 K, at no pressure. r²SCAN relaxed the cells to zero pressure, though a cube keeps a shear stress of about 1 GPa, and aged them: it put a vacancy (neutral, and +2) or a proton at each O, or a hydride beside each metal atom, relaxed, undid that and relaxed again, and kept any form that was over 0.04 eV lower with no O–O or metal–metal bond. A wider search can still find lower ones. A sputtered or ALD film isn't made so, and its structure may differ.", "known_errors": "Against PySCF's r²SCAN with all electrons in 11 small molecules, the gradients at In, Ga and Zn were on average 10 to 12% too small with the usual potentials, and 2 to 4% with semicore ones, which free the next s and p shells. With either they were about 4% too small at O, and 3% too large at H. In four cells of amorphous InGaZnO₄, semicore potentials raised In's by 10%, Ga's by 9% and Zn's by 4%. No value here is corrected for that. In five defects' cells with the usual potentials, a cutoff of 600 eV or four k-points moved an element's in r²SCAN by under 1% on average. No larger cell was tried, and no second code has repeated a film.", "lab_check": "Against seven measured couplings of Zn, Ga and O in crystalline oxides and hydroxides, r²SCAN's median miss was 20%, which misses our bar of 15%, LAK's 20% and HSE06's 18%. r²SCAN's were 20 to 26% too small at three Ga, 43% at the one Zn, and up to 17% too large at three O. With semicore potentials, which we tried afterwards, its median miss was 18%. We found none at In or H, or in a film.", "series": "Quadrupole couplings: single H atoms in oxygen vacancies in amorphous InGaZnO₄", "cell": {"name": "cell 8, site 101", "atoms_with_no_defect": "In24 Ga24 Zn24 O96", "side_Å": 12.92, "film's_density_g/cm³": 5.84}, "charge": "+1", "hydrogen_is": "H on metal", "metals_about_the_vacant_site_in_the_perfect_film": "In2Zn2", "atoms_within_4_Å_of_the_defect_or_described_below,_by_their_numbers_in_this_cell,_xyz_in_Å": "the vacant site: -0.56 0.26 -0.02; H 167: 0.00 0.00 0.00; In 20: -0.23 -0.79 -1.68; Zn 69: 0.18 -1.44 1.20; Zn 59: 0.59 2.05 -0.62; O 115: 1.41 1.64 1.17; O 114: -0.30 -2.54 -0.35; O 74: -2.29 0.10 -1.92; O 85: -1.31 2.78 -0.04; In 11: -2.95 1.38 -0.21; O 132: -0.68 -0.36 2.61; O 142: 0.28 1.14 -2.44; O 149: 2.43 -1.80 0.06; Zn 62: 0.45 1.23 2.85; O 126: -3.61 -0.64 0.22; O 164: -2.99 1.64 1.91; Ga 42: -2.40 0.23 3.02; O 80: 0.92 -2.20 -2.77; Zn 54: -1.71 1.38 -3.36; Zn 48: 3.34 1.09 1.23; Zn 57: -1.69 3.25 1.96; O 96: 1.21 -2.43 2.64; Ga 40: -3.91 -0.99 -1.65; O 145: 2.15 3.08 -1.26", "about_this_form": ["The perfect film here is a lower form of the cell, to which the search for this defect led."], "nuclei": [{"nucleus": "²H of atom 167", "is": "an H on metal", "neighbours_(and_how_many_O_each_metal_has)": "In at 1.87 Å (4 O), Zn at 1.88 Å (3 O), Zn at 2.23 Å (4 O); nearest O at 2.46 and 2.58 Å", "C_Q_MHz": {"r²SCAN": -0.033, "LAK": -0.035, "HSE06": -0.034}, "η": {"r²SCAN": 0.81, "LAK": 0.81, "HSE06": 0.78}}, {"nucleus": "¹⁷O of atom 85", "is": "the most changed O within 4 Å", "neighbours_(and_how_many_O_each_metal_has)": "Ga at 1.91 Å (4 O), Zn at 2.09 Å (5 O), Zn at 2.12 Å (4 O), In at 2.17 Å (5 O)", "from_the_defect_Å": 2.63, "in_the_perfect_film": "Ga at 1.87 Å (4 O), Zn at 2.02 Å (4 O), In at 2.17 Å (6 O), Zn at 2.17 Å (5 O)", "moved_from_there_Å": 0.16, "in_the_perfect_film_in_r²SCAN": {"C_Q_MHz": -1.53, "η": 0.47}, "C_Q_MHz": {"r²SCAN": 2.01, "LAK": 1.91, "HSE06": 2.13}, "η": {"r²SCAN": 0.77, "LAK": 0.82, "HSE06": 0.75}}, {"nucleus": "¹¹⁵In of atom 20", "is": "the nearest metal to an H on metal", "neighbours": "O at 2.12, 2.14, 2.20 and 2.25 Å; H at 1.87 Å; nearest metal Zn at 2.98 Å", "from_the_defect_Å": 1.87, "in_the_perfect_film": "O at 2.08, 2.13, 2.14, 2.21 and 2.24 Å; nearest metal Zn at 3.01 Å", "moved_from_there_Å": 0.16, "in_the_perfect_film_in_r²SCAN": {"C_Q_MHz": 310, "η": 0.47}, "C_Q_MHz": {"r²SCAN": 284, "LAK": 278, "HSE06": 297}, "η": {"r²SCAN": 0.38, "LAK": 0.37, "HSE06": 0.39}}], "other_atoms_within_4_Å": {"columns": "the atom (and its neighbours), its distance from the defect in Å, C_Q in MHz in the perfect film in r²SCAN, the same here in r²SCAN, LAK and HSE06, and η here in r²SCAN", "rows": ["Zn 69 (3 O and 1 H, was 4 O) 1.88 38.8 31.5 32.3 32.0 0.53", "Zn 59 (4 O and 1 H, was 5 O) 2.21 23.8 22.4 22.9 22.7 0.16", "O 115 (InZn3) 2.46 1.73 1.83 1.83 1.80 0.53", "O 114 (In3Zn) 2.58 2.38 2.51 2.40 2.52 0.97", "O 74 (In2GaZn) 2.58 2.83 -2.51 -2.43 -2.66 0.88", "In 11 (5 O, was 6 O) 2.65 -106 177 174 186 0.21", "O 132 (GaZn3) 2.71 3.04 2.97 2.87 3.05 0.74", "O 142 (InGaZn2) 2.71 -2.84 -2.55 -2.30 -2.78 0.64", "O 149 (InGaZn) 3.02 3.22 3.33 3.06 3.50 0.50", "Zn 62 (4 O) 3.14 23.3 23.5 24.0 23.7 0.42", "O 126 (InGa2) 3.19 5.00 4.77 -4.47 4.98 0.98", "O 164 (InGaZn2) 3.40 -2.67 -3.08 -3.00 -3.18 0.36", "Ga 42 (4 O) 3.55 8.0 8.2 8.1 8.4 0.34", "O 80 (In3Ga) 3.65 -4.56 -4.31 -4.12 -4.46 0.83", "Zn 54 (4 O) 3.71 31.6 35.2 35.7 35.6 0.54", "Zn 48 (4 O) 3.72 17.6 15.8 16.1 16.1 0.91", "Zn 57 (5 O, was 4 O) 3.75 23.6 21.7 22.2 21.9 0.14", "O 96 (Zn4) 3.79 3.28 3.27 3.02 3.44 0.44", "Ga 40 (5 O) 3.93 13.5 16.2 16.2 16.8 0.46", "O 145 (GaZn2) 3.96 3.78 3.16 3.00 3.26 0.40"]}, "run_times": ["r²SCAN ground state, with core levels and field gradients, in VASP, 2 runs (168 atoms): 741 to 893 s each on 16 vCPUs (AMD EPYC).", "LAK ground state, with core levels and field gradients, in VASP (168 atoms): 1,027 s on 16 vCPUs (Intel Xeon).", "HSE06 ground state, with core levels and field gradients, in VASP (168 atoms): 3,178 s on 16 vCPUs (AMD EPYC)."]}